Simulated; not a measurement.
{"formula": "SiC", "space_group": "F-43m", "property": "relaxed structure and ground state", "method": {"name": "r²SCAN0", "program": "dft", "in_general": "The crystal is relaxed with density functional theory in a plane-wave PAW code, using r²SCAN0, a hybrid of r²SCAN with a quarter of exact exchange, with spin. DFT starts from a learned potential's guess (PET-MAD or PET-OMat) where that lies near the starting structure, and from the starting structure too where the guess goes far. A few collinear magnetic orders are tried wherever a moment survives, and the relaxation keeps the starting symmetry unless such an order lowers it. All this is at 0 K, for perfectly ordered crystals, without zero-point energy, spin–orbit coupling, a Hubbard U or long-range dispersion forces. Here r²SCAN relaxes each crystal first and searches its magnetic orders. r²SCAN0 then relaxes it again on a coarser k-mesh, and its energy is corrected to the usual mesh by the change that r²SCAN shows between the two. In HSE06, where we tested it, that leaves an error of about 2 meV per atom in an insulator, and up to 20 in a metal. Where both functionals give a crystal no moments and a gap of over 0.15 eV, and r²SCAN shows that the coarser mesh displaces its structure, that is corrected in the same way."}, "values": {"volume_Å3_per_atom": 10.2, "density_g_per_cm3": 3.27, "formation_energy_eV_per_atom": -0.34, "band_gap_eV": 3.16, "least_direct_gap_eV": 6.79, "magnetic_order": "none"}, "structure": {"cell": {"a": 4.337}, "sites": [["Si", "4a", 0, 0, 0], ["C", "4c", 0.25, 0.25, 0.25]], "relaxed_in": "r²SCAN0", "starting_structure": "a measured one from the Crystallography Open Database", "before_relaxation": {"space_group": "F-43m", "cell": {"a": 4.358}, "sites": [["Si", "4a", 0, 0, 0], ["C", "4c", 0.25, 0.25, 0.25]]}}, "measured": ["Measured at an unlisted temperature: a = 4.358 Å (Burdick and Owen, Journal of the American Chemical Society, 1918; COD 1011031). Cells that old were often given in kX units, and so may be 0.2% too short. The relaxed volume is 1.4% smaller."], "notes_on_the_results": {"notes": ["Relaxed SiC: space group F-43m, 2 atoms in the primitive cell, 10.20 Å³ per atom, 3.27 g/cm³", "Neighbours: Si has 4 C at 1.88 Å [SiC₄ tetrahedron]. C has 4 Si at 1.88 Å. The shortest Si–Si distance is 3.07 Å.", "Formation energy: −0.340 eV per atom, from Si (space group Fd-3m) and graphite (space group P6_3/mmc).", "Magnetism: no moments.", "r²SCAN had relaxed the crystal to 10.33 Å³ per atom.", "Band gap (r²SCAN0): 3.16 eV, indirect, from Γ to X. The least direct gap is 6.79 eV, at X. On this structure r²SCAN's gap is 1.70 eV, and its least direct gap is 5.06 eV."]}, "run_times": {"this_calculation": ["r²SCAN single point, 4 runs (2 atoms): from 1 s (12×12×12 k-mesh) to 2 s (432 k-points, spin-polarised) on 4 vCPUs, summing to 5 s.", "r²SCAN relaxation (2 atoms, 432 k-points, 4 steps): 1 s on 4 vCPUs (Intel Xeon 6975P-C).", "r²SCAN0 relaxation (2 atoms, 6×6×6 k-mesh, 4 steps): 6 s on 16 vCPUs (Intel Xeon).", "r²SCAN single point with band energies, 4 runs (2 atoms, 432 k-points): from 1 s (bands at 13 k-points) to 3 s (bands at 108 k-points) on 4 vCPUs (Intel Xeon), summing to 6 s.", "r²SCAN0 single point with band energies (2 atoms, 432 k-points, bands at 1 k-point): 3 s on 16 vCPUs (Intel Xeon).", "Together these used 3.2 vCPU-minutes."]}}